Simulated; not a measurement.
{"material": "amorphous SiO₂/largely crystalline HfO₂ with an oxide layer of Ta", "family": "dipole layers between amorphous silica and largely crystalline hafnia", "design": {"dopant": "Ta", "codopant": null, "share": 50}, "added_cations_1e14_per_cm2": {"Ta": 7.26}, "method": "Learned potentials made this structure. NEP89 quenched the two films, and PET-MAD relaxed them, and then, with every mass set to 25 u, melted the middle of the stack at 5000 K, held it at 3200 K for 4.5 ps, cooled it to 1400 K in 9 ps and then to 100 K, and relaxed it. r²SCAN at 500 eV (PAW, Γ point, dipole correction) then relaxed it for up to 12 steps, towards 0.12 eV/Å. Atoms tagged 0 stayed where the potentials put them, and those tagged 2 moved as one body. The undoped stacks' and crystalline oxides' values were calculated beforehand in the DFT code, with the same PAW files. A threshold shift is the vacuum step of a blank, which is the same stack with a layer of HfO₂, less this stack's.", "check_against_measurements": "This method missed its check: for six elements, differences between mean shifts were 0.32 V off, where 0.25 was allowed and predicting no change gives 0.44. That supports a large change's direction, and not its size. The other quantities are unchecked.", "limits": "There is no silicon channel, gate metal or fixed charge, and the layer was put at the interface by hand. The potentials have no explicit long-range electrostatics. PET-MAD's energies favour large dipoles more than r²SCAN's do, so it probably exaggerates differences between layers. The slab's free faces can set its gap. The melt's height is fixed by an assumed volume for each oxide, which the added thickness mostly repeats.", "note": "This is one small glass. Its step scatters from glass to glass by 0.6 to 1.2 V, depending on the layer, so only the mean of many is a prediction. A state's shares are as the DFT code divides it among the atoms, and another division would give other shares.", "zero_of_the_shifts": "The blank only adds HfO₂ to HfO₂, which should shift nothing, yet its vacuum step lies 0.26 ± 0.05 V from that of the stack with no layer, for an unknown cause. So the zero of these shifts is unsure by about that much, and those from the blank were mostly more negative than the measured ones. This layer's mean shift is negative from the blank and positive from the stack with no layer, so the calculation doesn't show which way it moves a threshold.", "threshold_shift_of_all_cells_V": {"mean": -0.119, "standard_error": 0.067, "cells": 127, "mean_from_the_stack_with_no_layer": 0.142}, "r2SCAN": {"vacuum_step_hafnia_less_silica_eV": -2.969, "slab_gap_eV": 2.554, "highest_filled_state_shares": {"O": 0.94, "Si": 0.05, "Hf": 0.0, "Ta": 0.01}, "lowest_empty_state_shares": {"O": 0.38, "Si": 0.0, "Hf": 0.28, "Ta": 0.34}, "threshold_shift_V": 1.476, "largest_force_left_eV_per_angstrom": 0.109, "dopants": {"Ta": {"effective_coordination_number": 4.88, "oxygen_bond_angstrom": 1.934, "share_of_its_oxygens_on_Si": 0.16, "share_of_its_oxygens_on_Hf": 0.62}}, "Si_O_Si_bridges": 46, "oxygens_on_one_Si": 5, "O_O_bonds": 0}, "HSE06_on_that_structure": {"vacuum_step_hafnia_less_silica_eV": -3.183, "slab_gap_eV": 3.639}, "structure_from_the_learned_potentials": {"cell_angstrom": [10.5, 10.5, 30.0], "elements": "O Si Si O O Si Si O O Si O O Si O O O O O Si O O O O O O O O O Si O O Si O O O Si Si O O O Si O O O Si O O Si O O Si Si Si O Si O O O O Si O O Si Si Si O Si Si O O O O Hf Hf O Hf Hf O O O Hf Hf O O O O O O O O O O Hf O O O Hf Hf Hf O O O O O O Hf O Hf O O O O O O O O O Hf Hf Hf O O O Hf O O O Hf O O Hf Hf Hf O O Hf O O Hf O O Hf O Hf Ta O O O Ta Ta O Ta O O O Ta Ta O O O O Ta O O O O O O O O Ta O", "tags": "1000101111101001001100001010101011101111000010000101110001101010001001101211121122121222121222211212211122211212112222212111111212112122221111221111111111111111111111111111", "positions_angstrom": [[10.339, 0.119, 10.048], [2.773, 7.508, 6.204], [5.548, 6.995, 7.008], [3.584, 1.217, 7.949], [0.355, 3.305, 16.04], [3.217, 6.475, 8.714], [9.087, 5.09, 10.456], [1.921, 2.19, 13.699], [3.093, 2.536, 10.333], [4.057, 9.757, 11.826], [7.638, 2.651, 9.323], [2.497, 7.604, 7.803], [2.091, 0.559, 13.553], [8.548, 8.969, 6.046], [0.393, 4.509, 6.783], [9.848, 8.911, 12.042], [6.854, 7.806, 7.52], [10.115, 5.268, 9.146], [3.801, 1.249, 9.593], [3.704, 8.239, 12.116], [9.142, 8.653, 8.616], [6.147, 5.694, 6.246], [2.276, 0.732, 5.816], [8.913, 0.657, 7.583], [2.807, 4.951, 11.452], [10.33, 0.14, 5.439], [1.252, 0.091, 12.278], [8.212, 4.478, 7.49], [10.279, 10.448, 11.673], [4.796, 1.503, 5.666], [8.499, 3.204, 13.799], [2.027, 4.667, 6.736], [3.131, 6.925, 10.217], [7.56, 0.181, 9.943], [5.355, 1.489, 10.006], [0.05, 9.358, 9.037], [6.483, 3.864, 9.536], [3.592, 0.163, 13.13], [5.68, 10.081, 11.765], [1.626, 5.161, 14.743], [6.69, 4.342, 6.947], [7.545, 0.778, 5.323], [4.416, 7.71, 6.052], [2.776, 3.269, 6.327], [6.435, 0.774, 10.991], [5.593, 3.934, 8.089], [2.401, 5.958, 5.768], [9.656, 5.201, 7.598], [9.346, 6.672, 6.987], [7.08, 1.957, 11.922], [8.824, 0.057, 6.051], [3.802, 3.734, 11.192], [0.129, 7.594, 11.402], [0.686, 8.174, 9.969], [1.202, 10.078, 6.144], [2.55, 5.073, 8.224], [4.798, 6.534, 8.368], [9.504, 6.406, 11.311], [5.26, 4.101, 10.559], [6.364, 1.635, 6.08], [7.519, 5.085, 9.964], [6.475, 1.238, 7.662], [8.567, 2.541, 12.303], [3.366, 1.736, 6.434], [7.773, 1.135, 8.645], [0.888, 9.844, 7.734], [2.991, 6.682, 11.841], [8.456, 7.984, 7.312], [6.737, 3.186, 5.835], [6.662, 5.153, 13.335], [3.433, 10.369, 10.394], [1.851, 8.677, 5.55], [4.794, 3.208, 20.606], [4.511, 2.093, 24.252], [8.318, 4.054, 16.469], [6.325, 3.589, 17.359], [0.92, 9.735, 20.147], [2.76, 0.945, 24.676], [4.684, 4.362, 18.83], [3.826, 1.608, 19.938], [2.758, 10.01, 23.148], [6.263, 10.009, 23.146], [10.285, 6.055, 17.377], [4.51, 3.346, 22.67], [2.639, 6.178, 17.473], [6.262, 8.636, 24.616], [9.761, 8.635, 24.628], [8.021, 8.598, 22.665], [1.266, 1.061, 19.469], [2.758, 6.197, 24.677], [6.401, 10.072, 21.101], [4.51, 0.621, 22.861], [9.758, 4.755, 23.152], [8.01, 5.874, 22.857], [6.261, 0.944, 24.675], [2.776, 9.645, 20.97], [7.991, 8.456, 20.359], [4.51, 7.344, 24.248], [9.381, 5.41, 18.905], [1.002, 8.598, 22.665], [8.013, 3.348, 22.668], [9.681, 2.025, 21.042], [6.195, 7.554, 20.772], [3.007, 4.386, 20.997], [1.009, 0.625, 22.859], [2.757, 4.757, 23.155], [4.509, 5.871, 22.862], [0.757, 2.921, 20.32], [6.046, 4.799, 21.044], [6.262, 3.386, 24.623], [7.464, 1.901, 17.282], [8.012, 0.624, 22.856], [0.61, 8.883, 18.471], [3.93, 6.116, 13.254], [1.009, 3.346, 22.672], [2.756, 8.637, 24.616], [6.26, 6.196, 24.675], [8.012, 2.091, 24.25], [6.26, 4.758, 23.152], [4.618, 8.9, 20.548], [4.511, 8.596, 22.665], [4.726, 8.421, 16.072], [3.79, 7.3, 19.528], [7.939, 1.184, 20.765], [5.206, 9.545, 18.681], [0.661, 5.002, 19.964], [9.063, 6.826, 20.283], [8.012, 7.344, 24.248], [9.55, 9.818, 20.99], [9.756, 3.384, 24.626], [9.495, 2.459, 17.077], [2.58, 5.104, 19.124], [1.007, 7.345, 24.249], [2.127, 3.237, 18.676], [9.757, 6.192, 24.677], [9.76, 10.006, 23.15], [9.76, 0.94, 24.677], [1.008, 5.872, 22.861], [5.918, 6.068, 19.45], [1.525, 10.418, 14.937], [9.521, 5.871, 14.507], [0.533, 6.544, 15.645], [2.76, 3.386, 24.627], [1.009, 2.091, 24.254], [4.869, 4.679, 13.909], [1.404, 7.05, 12.256], [9.75, 3.292, 18.847], [5.206, 6.641, 17.558], [6.444, 0.337, 17.919], [7.991, 4.857, 14.686], [9.222, 3.714, 11.356], [6.511, 7.83, 16.714], [4.356, 3.332, 12.732], [10.102, 8.444, 15.736], [2.545, 1.991, 16.517], [2.017, 3.368, 15.144], [3.032, 1.367, 18.183], [7.386, 7.651, 18.448], [4.996, 1.676, 17.588], [3.812, 3.951, 15.365], [6.538, 2.262, 19.966], [0.748, 9.622, 16.502], [6.118, 4.344, 15.576], [7.902, 10.424, 19.129], [7.33, 4.896, 18.608], [2.054, 8.054, 16.133], [7.298, 6.729, 15.552], [10.146, 0.587, 16.964], [2.797, 9.984, 17.742], [9.446, 1.176, 12.31], [3.496, 7.913, 17.394], [6.944, 9.76, 16.515]]}, "structure_after_r2SCAN": {"cell_angstrom": [10.5, 10.5, 30.0], "elements": "O Si Si O O Si Si O O Si O O Si O O O O O Si O O O O O O O O O Si O O Si O O O Si Si O O O Si O O O Si O O Si O O Si Si Si O Si O O O O Si O O Si Si Si O Si Si O O O O Hf Hf O Hf Hf O O O Hf Hf O O O O O O O O O O Hf O O O Hf Hf Hf O O O O O O Hf O Hf O O O O O O O O O Hf Hf Hf O O O Hf O O O Hf O O Hf Hf Hf O O Hf O O Hf O O Hf O Hf Ta O O O Ta Ta O Ta O O O Ta Ta O O O O Ta O O O O O O O O Ta O", "tags": "1000101111101001001100001010101011101111000010000101110001101010001001101211121122121222121222211212211122211212112222212111111212112122221111221111111111111111111111111111", "positions_angstrom": [[10.325, 0.123, 10.03], [2.773, 7.508, 6.204], [5.548, 6.995, 7.008], [3.584, 1.217, 7.949], [0.408, 3.27, 15.834], [3.217, 6.475, 8.714], [9.086, 5.078, 10.447], [1.911, 2.184, 13.517], [3.074, 2.515, 10.311], [4.073, 9.736, 11.781], [7.628, 2.644, 9.339], [2.497, 7.604, 7.803], [2.127, 0.56, 13.431], [8.548, 8.969, 6.046], [0.393, 4.509, 6.783], [9.834, 8.899, 12.038], [6.854, 7.806, 7.52], [10.115, 5.268, 9.146], [3.8, 1.234, 9.578], [3.666, 8.246, 12.126], [9.142, 8.653, 8.616], [6.147, 5.694, 6.246], [2.276, 0.732, 5.816], [8.913, 0.657, 7.583], [2.759, 4.949, 11.412], [10.33, 0.14, 5.439], [1.293, 0.023, 12.187], [8.212, 4.478, 7.49], [10.293, 10.421, 11.645], [4.796, 1.503, 5.666], [8.53, 3.12, 13.791], [2.027, 4.667, 6.736], [3.119, 6.938, 10.213], [7.563, 0.164, 9.928], [5.347, 1.478, 10.025], [0.05, 9.358, 9.037], [6.475, 3.865, 9.53], [3.644, 0.201, 13.058], [5.701, 10.02, 11.723], [1.611, 5.148, 14.482], [6.69, 4.342, 6.947], [7.545, 0.778, 5.323], [4.416, 7.71, 6.052], [2.776, 3.269, 6.327], [6.438, 0.74, 10.975], [5.593, 3.934, 8.089], [2.401, 5.958, 5.768], [9.656, 5.201, 7.598], [9.346, 6.672, 6.987], [7.102, 1.898, 11.926], [8.824, 0.057, 6.051], [3.761, 3.74, 11.138], [0.112, 7.586, 11.391], [0.688, 8.176, 9.977], [1.202, 10.078, 6.144], [2.55, 5.073, 8.224], [4.798, 6.534, 8.368], [9.501, 6.393, 11.304], [5.24, 4.096, 10.55], [6.364, 1.635, 6.08], [7.514, 5.078, 9.976], [6.475, 1.238, 7.662], [8.59, 2.494, 12.274], [3.366, 1.736, 6.434], [7.773, 1.135, 8.645], [0.888, 9.844, 7.734], [2.968, 6.686, 11.824], [8.456, 7.984, 7.312], [6.737, 3.186, 5.835], [6.678, 5.088, 13.182], [3.446, 10.34, 10.355], [1.851, 8.677, 5.55], [4.765, 3.103, 20.386], [4.51, 1.942, 24.036], [8.364, 4.117, 16.372], [6.354, 3.534, 17.204], [0.932, 9.733, 19.937], [2.759, 0.793, 24.46], [4.729, 4.309, 18.644], [3.866, 1.477, 19.737], [2.757, 9.859, 22.932], [6.262, 9.858, 22.931], [10.371, 6.076, 17.033], [4.509, 3.194, 22.454], [2.746, 6.116, 17.234], [6.262, 8.485, 24.401], [9.76, 8.484, 24.412], [8.02, 8.446, 22.449], [1.313, 1.039, 19.245], [2.757, 6.046, 24.461], [6.392, 9.978, 20.887], [4.51, 0.47, 22.645], [9.757, 4.604, 22.937], [8.009, 5.722, 22.641], [6.26, 0.793, 24.459], [2.775, 9.55, 20.766], [8.033, 8.353, 20.113], [4.509, 7.192, 24.033], [9.442, 5.373, 18.535], [1.001, 8.446, 22.449], [8.012, 3.196, 22.452], [9.715, 1.985, 20.736], [6.218, 7.49, 20.533], [2.954, 4.225, 20.79], [1.008, 0.473, 22.644], [2.756, 4.605, 22.939], [4.508, 5.72, 22.646], [0.812, 2.918, 20.034], [6.043, 4.677, 20.859], [6.261, 3.234, 24.407], [7.48, 1.859, 17.079], [8.011, 0.473, 22.641], [0.593, 8.86, 18.292], [3.948, 6.111, 13.188], [1.008, 3.195, 22.457], [2.755, 8.485, 24.401], [6.259, 6.044, 24.46], [8.011, 1.94, 24.034], [6.259, 4.606, 22.936], [4.624, 8.826, 20.315], [4.51, 8.445, 22.449], [4.725, 8.318, 15.846], [3.76, 7.199, 19.366], [7.975, 1.116, 20.576], [5.204, 9.44, 18.43], [0.707, 5.01, 19.642], [9.061, 6.707, 20.01], [8.011, 7.192, 24.032], [9.554, 9.738, 20.784], [9.755, 3.232, 24.41], [9.502, 2.432, 16.804], [2.636, 5.124, 18.907], [1.006, 7.193, 24.033], [2.234, 3.21, 18.456], [9.756, 6.04, 24.461], [9.76, 9.854, 22.934], [9.759, 0.789, 24.462], [1.007, 5.721, 22.645], [5.975, 5.961, 19.282], [1.568, 10.427, 14.816], [9.486, 5.872, 14.223], [0.521, 6.596, 15.265], [2.759, 3.235, 24.412], [1.008, 1.939, 24.039], [4.882, 4.668, 13.817], [1.376, 7.054, 12.294], [9.839, 3.27, 18.551], [5.271, 6.63, 17.431], [6.462, 0.29, 17.73], [8.001, 4.83, 14.53], [9.218, 3.696, 11.352], [6.535, 7.803, 16.523], [4.297, 3.324, 12.691], [10.095, 8.486, 15.485], [2.586, 1.95, 16.291], [2.048, 3.385, 14.938], [3.058, 1.331, 17.954], [7.483, 7.651, 18.204], [5.014, 1.635, 17.405], [3.8, 4.039, 15.313], [6.545, 2.165, 19.78], [0.754, 9.601, 16.325], [6.156, 4.227, 15.412], [7.908, 10.376, 18.928], [7.374, 4.83, 18.465], [2.045, 8.016, 15.96], [7.3, 6.663, 15.386], [10.165, 0.568, 16.812], [2.794, 9.935, 17.536], [9.494, 1.151, 12.312], [3.518, 7.879, 17.188], [6.93, 9.743, 16.304]]}, "run_times": ["melt and quench of 2 cells with the learned potential PET-MAD, 64 runs (172 atoms): 2,169 to 5,211 s each on 4 vCPUs (AMD EPYC, Intel Xeon).", "r²SCAN relaxation, 128 runs (172 atoms): 123 to 933 s each on 16 vCPUs (AMD EPYC, Intel Xeon).", "HSE06 single point, 4 runs (172 atoms): 501 to 856 s each on 16 vCPUs (AMD EPYC, Intel Xeon)."]}